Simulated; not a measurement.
{"formula": "La2Rh3Al5", "space_group": "Ibam", "property": "plasma frequency and Fermi velocity", "method": {"name": "r²SCAN", "program": "The DFT code and BoltzTraP2 26.3.1", "known_error": "In our tests on 28 metals, its plasma frequencies missed the measured ones by 13% in the median and were mostly too high, most of all in the magnets Fe and FeSn, at 1.7 and 2.6 times the measured."}, "notes": ["BoltzTraP2 interpolated the bands from 1976 irreducible k-points. The sums over the Fermi surface are at 300 K, without spin–orbit coupling. The plasma frequency is Drude's, unscreened. All electrons are taken to have one mean free path λ, which isn't calculated. Correlations that make electrons heavier are left out."], "values": {"plasma_frequency_eV": 2.34, "rms_fermi_velocity_1e5_m_per_s": 2.65, "resistivity_times_mean_free_path_1e-16_ohm_m2": 26.0, "lowest_plasma_frequency_eV": 1.97, "highest_plasma_frequency_eV": 2.55, "resistivity_times_mean_free_path_along_best_axis_1e-16_ohm_m2": 21.7, "resistivity_times_mean_free_path_along_worst_axis_1e-16_ohm_m2": 36.3}, "structure": {"cell": {"a": 10.36, "b": 12.795, "c": 5.774}, "sites": [["La", "8j", 0.2225, 0.3585, 0], ["Rh", "4a", 0, 0, 0.25], ["Rh", "8j", 0.0977, 0.6437, 0], ["Al", "4b", 0.5, 0, 0.25], ["Al", "8g", 0, 0.2082, 0.25], ["Al", "8j", 0.1642, 0.0872, 0]], "relaxed_in": "r²SCAN", "starting_structure": "a calculated one from the Alexandria database"}, "ground_state": {"method": "r²SCAN", "program": "dft", "energy_above_hull_meV_per_atom": 59, "magnetic_order": "none"}, "notes_on_the_results": {"notes": ["The plasma frequency is 2.55 eV along c, 2.46 along b and 1.97 along a, with a root mean square of 2.34. On their own k-mesh, these sums have 0.57 states per eV and atom at the Fermi level.", "The resistivity times λ is 21.7 × 10⁻¹⁶ Ω m² along c, 24.0 along b and 36.3 along a, with a harmonic mean of 26.0."]}, "run_times": {"this_property": ["r²SCAN single point with band energies, 11 runs (20 atoms, 135 k-points): from 19 s (bands at 51 k-points) to 59 s (bands at 320 k-points) on 16 vCPUs (AMD EPYC), summing to 8.1 min.", "BoltzTraP2, band interpolation and Boltzmann transport, 5 runs (20 atoms): from 2 s (7 bands, 51 irreducible k-points) to 23 s (8 bands, 1,976 irreducible k-points) on 4 vCPUs (AMD EPYC), summing to 36 s.", "Together these used 2.2 vCPU-hours."]}}